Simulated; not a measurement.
{"formula": "Mn2Rh", "space_group": "Pnma", "property": "Bader charges", "method": {"name": "r²SCAN, with Bader's analysis of the density", "program": "our DFT code", "known_error": "In our tests on over 100 crystals, our DFT code's and VASP's mean charges of an element differed by 0.01 e in the median, and by about 0.3 e at most, in perchlorates, where our DFT code's match a calculation with all the electrons."}, "notes": ["A Bader charge is not an oxidation state: in a salt it's usually smaller, and in an alloy it also counts how the atoms share the space.", "Our own script averages the atoms' charges, and gives any maximum of the density on a bond between two like atoms of a non-metal or metalloid to those atoms.", "Electrons between the atoms, as in an electride, count as an atom's unless the density has a maximum there.", "The remaining notes are on the crystal's structure and ground state.", "r²SCAN can give a metal moments that are too large, or that the real one lacks, and can choose the wrong order.", "r²SCAN's large moments on Mn made several metals' volumes over 5% too large in our tests."], "values": {"mean_charges_e": {"Mn": 0.51, "Rh": -1.02}, "mean_basin_volumes_Å3": {"Mn": 11.9, "Rh": 18.2}}, "structure": {"cell": {"a": 5.421, "b": 3.821, "c": 8.118}, "sites": [["Mn", "4c", 0.1117, 0.25, 0.2627], ["Mn", "4c", 0.1354, 0.25, 0.9185], ["Rh", "4c", 0.1367, 0.25, 0.5883]], "relaxed_in": "r²SCAN", "starting_structure": "a calculated one from the Alexandria database"}, "ground_state": {"method": "r²SCAN", "program": "our DFT code", "energy_above_hull_meV_per_atom": 0, "magnetic_order": "antiferromagnetic"}, "run_times": {"this_property": ["Our DFT code, r²SCAN single point with Bader charges (12 atoms, 528 k-points, spin-polarised): 65 s on 16 vCPUs (AMD EPYC)."]}}